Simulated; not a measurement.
{"property": "binding energies and charge levels of a defect pair", "host": "zinc-blende GaAs", "formula": "GaAs", "space_group": "F-43m", "defect": "B on a site of Ga next to Se on a site of As", "symbol": "B_Ga–Se_As", "method": "The defects' values and the gaps are calculated by DFT, and not measured. The main ones are the hybrid HSE06's, with r²SCAN's beside them where those were obtained. The program is the DFT code, a plane-wave PAW code, at 420 eV, with one mean-value k-point in each supercell. In every functional the cell is held at r²SCAN's lattice, and the host's sites and the distances between them are r²SCAN's. At each charge r²SCAN relaxed many starts in the small cell (sites, bonds made or broken, spins and random moves), and the best of those in the main cell. HSE06 then relaxed the best few at the charges that might be stable, with further starts where a carrier might settle on one atom. In the main cell the lowest states' energies add r²SCAN's change from that k-point to a 2×2×2 mesh. Charged cells have Kumagai and Oba's correction (Phys. Rev. B 89, 195205), by our own code, with the static permittivity. Band edges are the perfect crystal's in the same functional, a hybrid's from a coarse mesh plus r²SCAN's change to a fine one, and they aren't shifted to the measured gap. As a check of the size, r²SCAN's lowest structures were relaxed again in the large cell. There is no spin–orbit coupling, dispersion term or vibrational energy. Each run's spin is collinear and fixed. Open shells with no net spin were tried only on dangling bonds in a covalent crystal, or where some moments had turned over by themselves. Holes on separate anions were mostly tried only with parallel spins, so their net spin is undecided.", "known_error": "Against 60 measured levels of pairs, most of them in Si and none a deep one in an oxide, this method's HSE06 missed by 0.09 eV on average and by at most 0.42, so close levels or spins may be in the wrong order, and 14 of the 60 came out metastable or at or beyond a band's edge. Against 18 measured binding energies HSE06 missed by 0.21 eV on average and by at most 0.74, nearly always binding too strongly. Other functionals' values weren't checked against measurements. Levels in wide-gap oxides and nitrides are probably less sure, since they move with the share of exact exchange. The large cell moved about 95% of r²SCAN's levels and bindings by 0.09 eV or less, though it tends to move a layered host's further. Searching 61 defects again, with three times the random moves, found a lower state in HSE06 for 5 of them, by 0.2 to 0.5 eV, and at 7 of 183 stable charges.", "definitions": "The two parts are nearest neighbours of their kinds of site, and an interstitial lies beside its partner or on an atom beside it. A binding energy is the separate parts' energy less the pair's, so it's positive where they attract. At a fixed charge the parts share it in the cheapest way that their counted states allow, which may leave a hole (h⁺) or an electron (e⁻) to the crystal. At a given Fermi level each has its own stable charge, and electrons come and go at that level. A neutral defect is the lowest of its neutral state and its charged ones with their carriers given to the crystal, at the band's edge or self-trapped. Each charge has the lowest sites, shape and spin that were found for it, so a level may join states on unlike sites. Levels are thermodynamic. Stable charges, structures and unlabelled values are HSE06's. A level at or just beyond an edge is of a localised state, and may lie inside the real gap, above all where HSE06's is too narrow. Another functional's values are for the same charges, from its own valence band, and may lie outside its own gap. They're left out where no such state was obtained in it, or its lowest isn't counted. A state isn't counted if a carrier has over 30% of its weight spread on the far half of the atoms, so shallow, hydrogen-like levels are missing, and such a donor or acceptor shows as charged across the gap. Nor is one in which the host breaks down at an extreme charge, by joining its anions with more holes than the parts bring or by further atoms leaving their sites, though most that have a milder charge's shape do count, as do most pairs with v_O at +2. Such states weren't searched in full. A state's energy is its cell's less the perfect cell's, with its electrons exchanged at the valence band's top and no reservoir for its atoms. Its nearest atoms are in Å from its middle. An atom's moment is the spin in its share of the cell, which can be a neighbour's dangling bond's. A small v is a vacancy.", "notes_with_values_in_HSE06_unless_they_name_another_method": [], "band_gap_eV": {"HSE06": 1.35, "r2SCAN": 0.96}, "binding_energies": {"at_fixed_charge": [{"reaction": "B_Ga(0) + Se_As(+1) → B_Ga–Se_As(+1)", "binding_eV": {"HSE06": -0.24, "r2SCAN": -0.22, "r2SCAN_in_the_large_cell": -0.23}}], "by_fermi_level_in_HSE06": [{"fermi_level": "the valence band's top", "reaction": "B_Ga(0) + Se_As(+1) → B_Ga–Se_As(+1)", "binding_eV": {"HSE06": -0.24}}, {"fermi_level": "mid-gap", "reaction": "B_Ga(0) + Se_As(+1) → B_Ga–Se_As(+1)", "binding_eV": {"HSE06": -0.24}}, {"fermi_level": "the conduction band's bottom", "reaction": "B_Ga(0) + Se_As(+1) → B_Ga–Se_As(+1)", "binding_eV": {"HSE06": -0.24}}], "between_neutral_defects_in_HSE06": {"binding_eV": {"HSE06": -0.24}, "with_their_carriers_in_the_crystal": ["B_Ga–Se_As(+1)", "Se_As(+1)"]}, "further_apart_in_r2SCAN": {"charge": 1, "about": "Some pairings beyond nearest neighbours, on the nearest pair's kinds of site, each relaxed once at its spin, with no search. A negative energy means that it's bound more strongly.", "pairings": [{"sites_apart_Å": 4.7, "energy_above_the_nearest_pair_eV": {"r2SCAN": -0.24}}]}}, "stable_charges_in_HSE06": [1], "charge_transition_levels": [], "levels_at_or_just_beyond_an_edge_in_HSE06": [{"transition": "(+1/0)", "above_valence_band_eV": {"HSE06": 1.4, "r2SCAN": 1.06, "r2SCAN_in_the_large_cell": 1.07}, "below_conduction_band_in_HSE06_eV": -0.05}], "parts_alone": {"B_Ga": {"stable_charges_in_HSE06": [0], "charge_transition_levels": []}, "Se_As": {"stable_charges_in_HSE06": [1], "charge_transition_levels": []}}, "states": [{"method": "HSE06, with r²SCAN's change to the finer mesh in its energy", "charge": 1, "stable_for_fermi_levels_eV": [0.0, 1.35], "net_spin_μB": 0, "structure": "One B lies on a 4-fold site of Ga, with 3 As at 2.14 Å and 1 Se at 2.24 Å. One Se lies 0.30 Å from a 4-fold site of As, with 1 B at 2.24 Å and 3 Ga at 2.62 Å. Those two atoms are 2.24 Å apart.", "energy_eV": {"HSE06": 3015.214}, "of_which_Kumagai_Oba_correction_eV": 0.059, "nearest_atoms": ["B 0.65 -0.65 0.65", "Se -0.65 0.65 -0.65", "As 1.86 -1.86 -0.65", "As 1.85 0.65 1.86", "As -0.65 -1.86 1.86", "Ga 0.67 2.25 -2.25", "Ga -2.25 -0.67 -2.25", "Ga -2.25 2.25 0.67"]}, {"method": "HSE06, with r²SCAN's change to the finer mesh in its energy", "charge": 0, "stable_for_fermi_levels_eV": null, "net_spin_μB": 1, "structure": "One Se lies on a 4-fold site of As, with 3 Ga at 2.47 to 2.48 Å and 1 B at 3.12 Å. One B lies 0.65 Å from a 4-fold site of Ga, with 3 As at 2.05 to 2.06 Å. Those two atoms are 3.12 Å apart. Its largest moments, in μB, are 0.56 on B.", "energy_eV": {"HSE06": 3016.61}, "of_which_Kumagai_Oba_correction_eV": 0}, {"method": "HSE06, with r²SCAN's change to the finer mesh in its energy", "charge": -1, "stable_for_fermi_levels_eV": null, "net_spin_μB": 0, "structure": "One Ga lies between the sites, with 1 B at 2.16 Å and 3 As at 2.42 to 2.44 Å. One Se lies on a 4-fold site of As, with 3 Ga at 2.47 to 2.48 Å. One B lies between the sites, with 3 As at 2.11 to 2.15 Å and 1 Ga at 2.16 Å. A 4-fold site of Ga is empty, 3.17 Å from the Ga, 2.44 Å from the Se and 1.12 Å from the B. A 4-fold site of Ga is empty, 1.07 Å from the Ga, 6.16 Å from the Se and 3.11 Å from the B. The two empty sites are 4.01 Å apart.", "energy_eV": {"HSE06": 3018.488}, "of_which_Kumagai_Oba_correction_eV": 0.119}], "search": {"charges_tried": [-1, 0, 1, 2, 3], "r2SCAN_relaxations_in_the_small_cell": 227, "r2SCAN_relaxations_in_the_main_cell": 17, "HSE06_relaxations": 8}, "host_crystal": {"lattice": "relaxed in r²SCAN", "primitive_cell_Å": ["2.8335 -2.8335 0.0000", "-2.8335 0.0000 -2.8333", "2.8335 2.8335 0.0000"], "atoms_Å": ["Ga 0.0000 0.0000 0.0000", "As 1.4167 -1.4167 -1.4167"], "static_permittivity_in_r2SCAN_xx_yy_zz": [13.6, 13.6, 13.6], "supercells": {"small": {"atoms": 64, "nearest_image_Å": 11.3}, "main": {"atoms": 216, "nearest_image_Å": 17.0, "matrix": [[3, 6, 3], [3, 0, 3], [3, 0, -3]], "k_point": [0.23, -0.23, -0.25]}, "large": {"atoms": 440, "nearest_image_Å": 23.7}}}, "run_times": ["search of many r²SCAN relaxations, four at a time, in the small cell, 8 runs (64 atoms): 1,250 to 2,093 s each on 16 vCPUs (AMD EPYC).", "r²SCAN relaxation, in the main cell: 72 s on 32 vCPUs (AMD EPYC).", "r²SCAN relaxation, in the main cell, 18 runs: 6 to 17 s each on one H100.", "HSE06 band edges, in the primitive cell (2 atoms): 15 s on 32 vCPUs (AMD EPYC).", "r²SCAN band edges, in the primitive cell, 2 runs (2 atoms): 6 to 25 s each on 32 vCPUs (AMD EPYC).", "HSE06 relaxation, in the main cell, 9 runs: 16 to 57 s each on one H100.", "r²SCAN single point, in the main cell on 2×2×2 k-points: 273 s on 32 vCPUs (AMD EPYC).", "r²SCAN single point, in the main cell on 2×2×2 k-points, 10 runs: 11 to 21 s each on one H100.", "r²SCAN single point, in the main cell, 4 runs: 5 to 8 s each on one H100.", "r²SCAN relaxation, in the large cell, 3 runs: 14 to 33 s each on one H100."]}